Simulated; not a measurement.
{"formula": "Ho2Be2SiO7", "space_group": "P-42_1m", "property": "Pockels effect", "method": {"name": "r²SCAN perturbation theory for χ⁽²⁾, the Raman tensors, the Born charges and the vibrations at Γ, in a clamped cell at 0 K and at low optical frequency", "program": "Our DFT code for the response and the vibrations for the crystal's structure, with our own scripts for combining those by Veithen, Gonze and Ghosez's formula", "known_error": "In our tests on ten bulk crystals with gaps over 1.5 eV in r²SCAN, a main entry was typically 16% from the measured one and 0.6 to 1.3 times it, but three or four times off against films of AlN and GaN, and other entries were rougher."}, "notes": ["r is in Voigt's notation, with x, y and z along a, b and c. Symmetry gives the entries that aren't listed, and all change sign in the inverted crystal.", "Each largest value is over all polarisations of the light and directions of the field. The field's sense, which isn't given, is the one that makes r positive, and its parts' signs follow that.", "A field E changes the refractive index n by −n³rE/2.", "The tests that give the known error had no compound of Ho.", "The remaining notes are on the crystal's structure and ground state.", "Ho is calculated as trivalent, with its 4f electrons held in the core, so their moment and levels are left out. Its PAW file is pslibrary's, regenerated with an added f projector that was set by agreement with VASP.", "The gap in r²SCAN is usually too narrow, but the 4f levels that are left out, above all Pr's and Tb's, can really lie inside a wide gap, and make the real one narrower still."], "values": {"largest_r_pm_per_V": 0.21, "largest_n3r_pm_per_V": 1.32, "largest_n3r_over_the_permittivity_along_the_field_pm_per_V": 0.12, "of_the_largest_r": {"light_polarised": "at θ = 47° from z and φ = 45° from x", "field": "at θ = 77° from z and φ = 45° from x", "electrons_part_pm_per_V": 0.11, "ions_part_pm_per_V": 0.1, "clamped_permittivity_along_the_field": 10.8, "vibrations_that_give_most": [{"frequency_cm-1": 395, "part_pm_per_V": 0.24, "kinetic_energy": "89% on O"}, {"frequency_cm-1": 302, "part_pm_per_V": 0.15, "kinetic_energy": "92% on O"}]}, "r_pm_per_V": {"r41": -0.2, "r63": -0.09}, "electrons_parts_pm_per_V": {"r41": -0.1, "r63": -0.1}, "ions_parts_pm_per_V": {"r41": -0.1, "r63": 0.01}, "refractive_indices_for_light_polarised": {"across c": 1.88, "along c": 1.837}}, "structure": {"cell": {"a": 7.25, "c": 4.73}, "sites": [["Ho", "4e", 0.1586, 0.6586, 0.4923], ["Be", "4e", 0.3628, 0.8628, 0.0415], ["Si", "2a", 0, 0, 0], ["O", "2c", 0, 0.5, 0.8172], ["O", "4e", 0.3585, 0.8585, 0.7079], ["O", "8f", 0.0818, 0.1623, 0.7984]], "relaxed_in": "r²SCAN", "starting_structure": "a measured one from the Crystallography Open Database"}, "ground_state": {"method": "r²SCAN", "program": "our DFT code", "energy_above_hull_meV_per_atom": 0, "magnetic_order_without_4f_moments": "none"}, "notes_on_the_results": {"notes": ["The electrons' response keeps r²SCAN's own gap, which is about 5.8 eV on its k-mesh, though a mesh can miss the band edges. The cell is clamped, as above its acoustic resonances, so the part that a piezoelectric strain adds is left out.", "The product n³r is largest for about the same light and field as r.", "The ratio of n³r to the clamped permittivity along the field is largest for about the same light and field as n³r. That permittivity is 10.7.", "The structure was relaxed with older ones, and in this build has forces of up to 0.27 eV/Å. That build's file for Ho also holds the 4f electrons in the core. It would give a slightly different structure, which could change the smaller entries, but all the values are for the printed structure."]}, "run_times": {"this_property": ["Our DFT code, r²SCAN DFPT Γ-point phonons, permittivity and Born charges with their ground state (24 atoms, 48 k-points, further k-points of its own for the field's response): 3.1 min on 16 vCPUs (Intel Xeon).", "Our DFT code, r²SCAN DFPT Raman tensors and χ⁽²⁾ with their ground state (24 atoms, 36 k-points, further k-points of its own for the field's response): 99 s on 16 vCPUs (Intel Xeon).", "Together these used 76 vCPU-minutes."]}}